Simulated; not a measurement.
{"formula": "GdCl3", "space_group": "P6_3/m", "property": "Bader charges", "method": {"name": "r²SCAN, with Bader's analysis of the density", "program": "our DFT code", "known_error": "In our tests on over 100 crystals, our DFT code's and VASP's mean charges of an element differed by 0.01 e in the median, and by about 0.3 e at most, in perchlorates, where our DFT code's match a calculation with all the electrons."}, "notes": ["A Bader charge is not an oxidation state: in a salt it's usually smaller, and in an alloy it also counts how the atoms share the space.", "Our own script averages the atoms' charges, and gives any maximum of the density on a bond between two like atoms of a non-metal or metalloid to those atoms.", "The remaining notes are on the crystal's structure and ground state.", "The gap of a halide in r²SCAN is typically 25 to 35% too narrow, by our tests.", "r²SCAN can choose the wrong magnetic order, or give one to a crystal that really has none."], "caution": "The crystal's structure or ground state is in some doubt; see the notes after the results.", "structure": {"cell": {"a": 7.447, "c": 4.09}, "sites": [["Gd", "2c", "1/3", "2/3", 0.25], ["Cl", "6h", 0.392, 0.0893, 0.25]], "relaxed_in": "r²SCAN", "starting_structure": "a measured one from the Crystallography Open Database"}, "values": {"mean_charges_e": {"Gd": 2.13, "Cl": -0.71}, "mean_basin_volumes_Å3": {"Gd": 15.7, "Cl": 26.3}}, "ground_state": {"method": "r²SCAN", "program": "our DFT code", "energy_above_hull_meV_per_atom": 0, "magnetic_order": "ferromagnetic", "kind_of_order_is_decided_in_this_method": false}, "notes_on_the_results": {"notes": ["The basins leave out 4% of the cell, where the density is under 0.001 electrons per bohr³.", "The remaining notes are on the crystal's structure and ground state.", "The magnetic order is undecided, since the lowest states are too close to rank with confidence.", "The gap depends on the order: in r²SCAN and on the same k-points, another state, with opposed spins and no net moment, has a gap that is 0.06 eV wider."]}, "run_times": {"this_property": ["Our DFT code, r²SCAN single point with Bader charges (8 atoms, 250 k-points, spin-polarised): 41 s on 4 vCPUs (AMD EPYC)."]}}